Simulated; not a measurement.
{"formula": "CaSb2S4", "space_group": "C2", "property": "large polarons", "method": {"name": "r²SCAN+rVV10, by Fröhlich's model and Feynman's solution of it, from the band masses, the Born charges and the vibrations at Γ, with the response to a field in r²SCAN", "program": "dft", "known_error": "In our tests on six simple semiconductors and halides, the electrons' coupling lay within 20% of the value that follows from measurements in five (listed by Devreese, arXiv:cond-mat/0004497) and was half of it in CuCl (whose measured phonon we took from memory), and holes, edges of d or f bands and compounds of Pb, Bi or Po weren't tested."}, "notes": ["Spin–orbit coupling is left out. Where an edge is made of the levels of Sb, other than s levels, it can change that carrier's mass severalfold, and the other values change with the mass.", "Masses are in electron masses, at the polar phonons' energy from each band edge, and α is the Fröhlich coupling. The model leaves out short-range forces, which can trap a carrier whatever its α.", "Here k is in the reciprocal vectors of the cell that is given.", "The remaining notes are on the crystal's structure and ground state.", "The gap in r²SCAN+rVV10 is typically 20 to 30% too narrow, by our tests."], "caution": "Some of these results are doubtful; see the notes after them.", "structure": {"cell": {"a": 12.26, "b": 9.383, "c": 8.591, "beta": 134.21}, "sites": [["Ca", "2a", 0, 0, 0], ["Ca", "2b", 0, 0.1527, 0.5], ["Sb", "4c", 0.0034, 0.4958, 0.7312], ["Sb", "4c", 0.2135, 0.8089, 0.6983], ["S", "4c", 0.0356, 0.8762, 0.7305], ["S", "4c", 0.0602, 0.2479, 0.8652], ["S", "4c", 0.1932, 0.4167, 0.6494], ["S", "4c", 0.193, 0.5497, 0.2411]], "relaxed_in": "r²SCAN+rVV10", "starting_structure": "a calculated one from the Alexandria database"}, "values": {"electron_frohlich_coupling": null, "electron_polaron_binding_meV": null, "electron_polaron_mass_m_e": null, "hole_frohlich_coupling": null, "hole_polaron_binding_meV": null, "hole_polaron_mass_m_e": null, "mean_longitudinal_polar_phonon_meV": 27}, "ground_state": {"method": "r²SCAN+rVV10", "program": "dft", "energy_above_hull_meV_per_atom": 69, "magnetic_order": "none"}, "notes_on_the_results": {"notes": ["ε∞ is 7.21 and ε₀ is 31.1, and 1/ε∞ − 1/ε₀, as a mean over directions, is 0.104. The longitudinal polar modes that screen most lie between 13 and 44 meV. One mean stands for them only roughly.", "Electrons, at the zone-boundary point k = (0.5, 0.5, −0.5): the conductivity mass is 0.62, and α uses ⟨√m⟩² = 0.75. Summed over the polar modes, α is 2.09, and with a mean phonon of 27 meV the length √(ħ/2mω) is 13.6 Å. The polaron is bound by 58.4 meV, and its mass is 1.1. With the band's anisotropy, the coupling is taken to add to the polaron's mass as α = 2.63 would in a round band. By direction and band, the masses run from about 0.35 to 3.9 or more, so one mass stands for them only roughly. None of these numbers for the electrons counts as a value, since in r²SCAN+rVV10 another valley at the zone-boundary point k = (0.5, 0.5, −0.5), or a flat stretch of the band, lies within 0.05 eV of their edge, and the model leaves that out.", "Holes, at the zone-boundary point k = (0.5, 0.5, −0.5): the conductivity mass is 0.92, and α uses ⟨√m⟩² = 1.0. Summed over the polar modes, α is 2.42, and with a mean phonon of 27 meV the length √(ħ/2mω) is 11.7 Å. The polaron is bound by 68.1 meV, and its mass is 1.6. With the band's anisotropy, the coupling is taken to add to the polaron's mass as α = 2.76 would in a round band. By direction and band, the masses run from about 0.54 to 2.6 or more, so one mass stands for them only roughly. None of these numbers for the holes counts as a value, since in r²SCAN+rVV10 another valley at a point near k = (0.5, 0.5, −0.5), or a flat stretch of the band, lies within 0.05 eV of their edge, and the model leaves that out.", "The remaining notes are on the crystal's structure and ground state.", "The crystal's relaxation began in space group P1 with 14 atoms in the primitive cell, and ended within 0.03 Å of the higher symmetry of space group C2."]}, "run_times": {"this_property": ["r²SCAN+rVV10 finite-difference Γ-point phonons with their ground state (14 atoms, 4×4×4 k-mesh): 9.2 min on 16 vCPUs (Intel Xeon).", "r²SCAN DFPT permittivity and Born charges with their ground state (14 atoms, 4×4×4 k-mesh, further k-points of its own for the field's response): 59 s on 16 vCPUs (AMD EPYC).", "r²SCAN+rVV10 single point with band energies, 7 runs (14 atoms, 3×3×3 k-mesh): from 6 s (bands at 44 k-points) to 30 s (bands at 189 k-points) on 16 vCPUs, summing to 2.4 min.", "r²SCAN+rVV10 single point with band energies (14 atoms, 3×3×3 k-mesh, bands at 2 k-points): 25 s on 4 vCPUs (Intel Xeon).", "Together these used 3.4 vCPU-hours."]}}